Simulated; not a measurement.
{"fragment": "Br", "formula": "Br", "covered_by": "Br*, 4 in the cell, or 3.6 a nm²", "face": "Mo(110)", "about": "Part of a network of reactions for the thermal atomic layer deposition of Mo on itself. The slab was cut from the crystal at rev-vdW-DF2's lattice (a = 3.149 Å), and is 6.7 Å thick, with its lowest 50% of atoms held. In rev-vdW-DF2's tests of this slab with Cl, CO and an adatom, a finer k-mesh than the energies' moved an energy of adsorption by up to 0.03 eV (1.5%), a wider cell (where the site was the same) by 0.02 eV (0.8%), and more held layers by 0.02 eV (0.9%), where the percentages are of those energies' mean size. ", "method": "Plane-wave PAW DFT in our DFT code. rev-vdW-DF2 made the structures and vibrations, from starts that learned potentials proposed, and r²SCAN+rVV10, optB88-vdW and RPBE are single points on those structures. optB88-vdW is close kin to rev-vdW-DF2, so their agreement shows little. RPBE has no dispersion, so it binds large fragments too weakly, to the slab and to each other. A star marks what is adsorbed. Energies are electronic, with no zero-point energy unless they say so. PET-MAD ran with D3 dispersion. The slab is Mo64, with its lowest 32 atoms held, in a cell of 1.12 nm² by 22.5 Å, with a dipole correction. Its k-mesh is 2×2 shifted for structures and 3×3 for energies, which are extrapolated from a Gaussian smearing of 0.2 eV. Each energy had a search for lower electronic states. rev-vdW-DF2's also tested for a magnet, and the other methods have spin only where it found one. In a bond or a structure the slab's atoms are marked (s) and the layer's (l), and z is from the slab's highest atom under the layer alone. Atoms count as bonded within 1.22 times the sum of their covalent radii plus 0.1 Å, and hollows of different stacking aren't told apart. Wavenumbers are with the slab held still, so by the reduced mass the stretch of a bond to one of its atoms is too low, by up to about half where that atom is much the lighter. The layer is held still too, so the stretch of a heavy atom's bond to one of its light atoms can be several times too low. The layer's copies are spectators, and whatever the equation names is added to them. Every structure has that same count, which stay whole on the slab but are arranged anew, and its energy is taken against the layer alone, as its own search arranged it, which needn't be the lowest way. What is added can squeeze the spectators into the rest of a small cell, which can cost more than on a wide face at this coverage. Only a metal atom that is added, bare or in a complex, may bond to spectators, and not if one of its ligands is their like. Any other bond to one counts as another species, and so as another step. Whether such a layer would form, or last at a process's temperature, isn't tested here.", "the_layer_alone_in_rev-vdW-DF2": {"copies_by_their_bonds": {"Br to 3 Mo": 4}}, "known_errors": ["Against 9 binding energies of H, O and small molecules on Ru, Rh and Ir, derived from measurements, the mean absolute error was 0.33 eV (29% of the mean size) in rev-vdW-DF2, 0.49 (43%) in r²SCAN+rVV10, 0.33 (29%) in optB88-vdW and 0.29 (25%) in RPBE. In rev-vdW-DF2, all of them were too strong. RPBE's error is mostly that of NH₃ and two alkanes, which it binds too weakly or not at all. In rev-vdW-DF2, 7 differences between them of over 0.2 eV (0.61 on average) were 25% off, and 100% had the right sign. So rev-vdW-DF2 missed our pass mark (0.2 eV and 25%, with differences under 50% off and 85% right in sign). Trends between faces are barely tested. No measured case had a halogen, a precursor or a large ligand, or was on Mo or a compound.", "That check is of clean faces. Among spectators only two values were checked, water's binding among O on Ru and CO's barrier to burning among O on Rh (with 0.44 of a layer, against the measured 0.5), and the mean absolute error was 0.18 eV (20% of the mean size) in rev-vdW-DF2, 0.33 (37%) in r²SCAN+rVV10, 0.18 (21%) in optB88-vdW and 0.27 (30%) in RPBE. These are too few for a pass.", "A lower arrangement may exist. A fragment that is no step's reactant has seldom had such a start.", "Of 161 random states and tops on covered faces, a search twice as long from another seed found one lower by over 0.1 eV for 29 (18%), by 1.12 eV at most, and only a higher one for 25. It found one for 1 of the 2 that had none.", "In 14 random cases with no spin in the narrower cells, VASP's r²SCAN+rVV10 gave the saddles' heights over their two ends within 0.008 eV of this program's on average (1.0% of their mean size), and 0.04 eV at worst."], "search": "The learned potential PET-MAD relaxed 56 starts, and then 32 changes to the lowest. Another learned potential relaxed the lowest again. DFT relaxed 5 of the proposed structures.", "reaction": "Br(g) → Br*", "its_energy_eV": {"covered": {"rev-vdW-DF2": -3.86, "r²SCAN+rVV10": -4.05, "optB88-vdW": -3.84, "RPBE": -3.18, "range": "0.87 eV, 23% of their mean size (0.21 eV without RPBE)", "signs": "agree"}, "clean": {"rev-vdW-DF2": -4.06, "r²SCAN+rVV10": -4.24, "optB88-vdW": -4.02, "RPBE": -3.45}}, "rise_from_the_clean_face_eV": {"rev-vdW-DF2": 0.19, "r²SCAN+rVV10": 0.19, "optB88-vdW": 0.18, "RPBE": 0.27, "range": "0.09 eV, 43% of their mean size (0.01 eV without RPBE)", "signs": "agree"}, "in_rev-vdW-DF2": {"bonded": "Br to 3 Mo", "bonded_on_the_clean_face": "Br to 3 Mo", "bonds_to_the_slab_Å": {"Br1–Mo(s)": [2.63, 2.66, 2.81]}, "bader_charge_e": -0.51, "work_function_eV": {"the_layer_alone": 4.43, "with_it": 4.42}, "wavenumbers_cm-1": "77 101 160", "to_the_nearest_spectators_Å": ["Br1–Br(l) 3.54", "Br1–Br(l) 4.63", "Br1–Br(l) 5.36"], "structure_Å": "Br1 0.00 0.00 2.08; Mo(s) -0.12 -1.61 -0.04; Mo(s) -1.19 1.07 0.00; Mo(s) 1.70 0.96 0.06; Br(l) 2.05 2.88 2.11; Br(l) -3.26 -3.28 2.06; Br(l) 1.96 -4.99 2.08"}, "run_times": ["a search for a fragment's layers with the learned potential PET-MAD (78 atoms): 1,186 s on 16 vCPUs (AMD EPYC).", "anneals by molecular dynamics, and relaxations with a learned potential, and not DFT (68 atoms): 87 s on one shared H100.", "relaxations with a learned potential, and not DFT, 2 runs (68 to 69 atoms): 1 s each on one shared H100.", "rev-vdW-DF2 relaxation of a slab in our DFT code, 9 runs (68 to 69 atoms): 42 to 187 s each on 16 vCPUs (AMD EPYC, Intel Xeon).", "rev-vdW-DF2 single point on a slab in our DFT code, with a search for lower electronic states, 3 runs (68 to 69 atoms): 23 to 244 s each on 16 vCPUs (AMD EPYC).", "a search for a fragment's poses with the learned potential PET-MAD (65 atoms): 26 s on 16 vCPUs (AMD EPYC).", "a search for a fragment's poses among spectators with the learned potential PET-MAD (69 atoms): 77 s on 16 vCPUs (AMD EPYC).", "r²SCAN+rVV10 single point on a slab in our DFT code, with a search for lower electronic states, 2 runs (68 to 69 atoms): 98 to 259 s each on 16 vCPUs (AMD EPYC, Intel Xeon).", "optB88-vdW single point on a slab in our DFT code, with a search for lower electronic states, 2 runs (68 to 69 atoms): 29 to 105 s each on 16 vCPUs (AMD EPYC, Intel Xeon).", "RPBE single point on a slab in our DFT code, with a search for lower electronic states, 2 runs (68 to 69 atoms): 28 to 46 s each on 16 vCPUs (AMD EPYC, Intel Xeon).", "rev-vdW-DF2 force constants of an adsorbate by finite differences in our DFT code (69 atoms): 161 s on 16 vCPUs (Intel Xeon)."]}